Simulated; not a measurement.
{"formula": "Ti5NiPd4", "space_group": "P4/mmm", "property": "magnetic moments under pressure", "method": {"name": "r²SCAN, from cells of slightly less and more volume with the shape and atoms relaxed, at 0 K", "program": "dft", "known_error": "In our tests of r²SCAN on three strongly magnetic metals, the net moment's fall with pressure was within 12% of the measured one in two of them, but three times too small in YFe₂, and in 29 crystals whose d ln m/d ln V was 1 or more, another meta-GGA found no magnetic order in half, and typically differed by a factor of two in the rest."}, "notes": ["The remaining notes are on the crystal's structure and ground state.", "r²SCAN can give a metal moments that are too large, or that the real one lacks, and can choose the wrong order."], "caution": "The crystal's structure or ground state is in some doubt; see the notes after the results.", "structure": {"cell": {"a": 2.828, "c": 18.769}, "sites": [["Ti", "1a", 0, 0, 0], ["Ti", "2g", 0, 0, 0.2054], ["Ti", "2g", 0, 0, 0.4111], ["Ni", "1d", 0.5, 0.5, 0.5], ["Pd", "2h", 0.5, 0.5, 0.1029], ["Pd", "2h", 0.5, 0.5, 0.3081]], "relaxed_in": "r²SCAN", "starting_structure": "a calculated one from the Alexandria database"}, "values": {"log_moment_slope_with_log_volume": 2.43, "hydrostatic_bulk_modulus_GPa": 161}, "ground_state": {"method": "r²SCAN", "program": "dft", "energy_above_hull_meV_per_atom": 26, "magnetic_order": "ferrimagnetic", "kind_of_order_is_decided_in_this_method": false}, "notes_on_the_results": {"notes": ["With 2% less and more volume (steps of 0.02 in ln V), and the shape and atoms relaxed, in the same magnetic order, the pressure changes by +3.38 and −3.06 GPa, which is a bulk modulus of 161 GPa. Each 1% of volume changes a by 0.39% and c by 0.23%.", "The integral of the spin density's size, which is 0.43 μB per atom, changes by −4.55% when squeezed and by +5.18% when stretched, so d ln m/d ln V is 2.43. The net moment changes by −0.104 and +0.121 μB per formula unit.", "The remaining notes are on the crystal's structure and ground state.", "The magnetic order is undecided, since the lowest states are too close to rank with confidence."]}, "run_times": {"this_property": ["r²SCAN relaxation in a fixed cell, 7 runs (10 atoms, 576 k-points, spin-polarised): from 14 s (1 step) to 76 s (3 steps) on 16 vCPUs, summing to 3.5 min."]}}